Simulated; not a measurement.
{"step": "Ru(EtCp)(dmpd)* → Ru(dmpd)* + (EtCp)*", "covered_by": "(EtCp)*, 2 in the cell, or 1.3 a nm²", "abbreviations": {"dmpd": "2,4-dimethylpentadienyl, C7H11", "EtCp": "ethylcyclopentadienyl, C7H9"}, "face": "Ru(0001)", "about": "Part of a network of reactions for the thermal atomic layer deposition of Ru on itself. The slab was cut from the crystal at rev-vdW-DF2's lattice (a = 2.711, c = 4.276 Å), and is 6.4 Å thick, with its lowest 50% of atoms held. In rev-vdW-DF2's tests of this slab with Cl, CO and an adatom, a finer k-mesh than the energies' moved an energy of adsorption by up to 0.01 eV (0.5%), a wider cell (where the site was the same) by 0.01 eV (0.6%), and more held layers by 0.07 eV (3.3%), where the percentages are of those energies' mean size.", "method": "Plane-wave PAW DFT in our DFT code. rev-vdW-DF2 made the structures and vibrations, from starts that learned potentials proposed, and r²SCAN+rVV10, optB88-vdW and RPBE are single points on those structures. optB88-vdW is close kin to rev-vdW-DF2, so their agreement shows little. RPBE has no dispersion, so it binds large fragments too weakly, to the slab and to each other. A star marks what is adsorbed. Energies are electronic, with no zero-point energy unless they say so. PET-MAD ran with D3 dispersion. The slab is Ru100, with its lowest 50 atoms held, in a cell of 1.59 nm² by 27.5 Å, with a dipole correction. Its k-mesh is 2×2 shifted for structures and 3×3 shifted for energies, which are extrapolated from a Gaussian smearing of 0.2 eV. Each energy had a search for lower electronic states. rev-vdW-DF2's also tested for a magnet, and the other methods have spin only where it found one. In a bond or a structure the slab's atoms are marked (s) and the layer's (l), and z is from the slab's highest atom under the layer alone. Atoms count as bonded within 1.22 times the sum of their covalent radii plus 0.1 Å, and hollows of different stacking aren't told apart. Wavenumbers are with the slab held still, so by the reduced mass the stretch of a bond to one of its atoms is too low, by up to about half where that atom is much the lighter. The layer is held still too, so the stretch of a heavy atom's bond to one of its light atoms can be several times too low. The layer's copies are spectators, and whatever the equation names is added to them. Every structure has that same count, which stay whole on the slab but are arranged anew, and its energy is taken against the layer alone, as its own search arranged it, which needn't be the lowest way. What is added can squeeze the spectators into the rest of a small cell, which can cost more than on a wide face at this coverage. Only a metal atom that is added, bare or in a complex, may bond to spectators, and not if one of its ligands is their like. Any other bond to one counts as another species, and so as another step. Whether such a layer would form, or last at a process's temperature, isn't tested here. Each reactant and product is at its lowest found, in a cell of its own with the whole layer. But Ru(EtCp)(dmpd)* was sought by landing the free molecule, so a lower form may lie behind a barrier. A path may pass through such a form, and the values still count from the given one.", "the_layer_alone_in_rev-vdW-DF2": {"copies_by_their_bonds": {"C to 1 Ru (×5)": 2}}, "search": "The learned potential PET-MAD began 32 scans, tried tops in 144 further arrangements of the spectators, and refined the lowest. DFT tried 3 of its lowest paths, and a lower one may exist. Moves between sites, of the spectators too, are taken to be faster than the step.", "known_errors": ["Against 15 barriers of small molecules on Ru, Rh, Ir and NiAl, derived from measurements (three are those of functionals that match molecular beams, one of them RPBE), the mean absolute error was 0.41 eV (46% of the mean size) in rev-vdW-DF2, 0.50 (55%) in r²SCAN+rVV10, 0.35 (39%) in optB88-vdW and 0.16 (18%) in RPBE. On average rev-vdW-DF2 put the 7 from the gas 0.56 eV (77%) too low, the 5 splittings on the surface 0.29 eV (31%) too low and the 3 recombinations 0.28 eV (22%) too high. In rev-vdW-DF2, 29 differences between them of over 0.2 eV (0.87 on average) were 58% off, and 86% had the right sign. So rev-vdW-DF2 missed our pass mark (0.2 eV and 25%, with differences under 50% off and 85% right in sign). RPBE met it. Trends between faces are barely tested. No measured case had a halogen, a precursor or a large ligand, or was on Mo or a silicide.", "In all 26 whole reactions that were checked against tabulated enthalpies (of metal halides, carbonyls and RuO₄), all four methods put the way from the gaseous precursor to the film too far uphill, by a mean 1.6 to 1.9 eV a molecule (47% to 57% of the mean size). Their spread doesn't show this error, and how it's shared among the steps is unknown.", "That check is of clean faces. Among spectators only two values were checked, water's binding among O on Ru and CO's barrier to burning among O on Rh (with 0.44 of a layer, against the measured 0.5), and the mean absolute error was 0.18 eV (20% of the mean size) in rev-vdW-DF2, 0.33 (37%) in r²SCAN+rVV10, 0.18 (21%) in optB88-vdW and 0.27 (30%) in RPBE. These are too few for a pass.", "A lower arrangement may exist. A fragment that is no step's reactant has seldom had such a start.", "Of 161 random states and tops on covered faces, a search twice as long from another seed found one lower by over 0.1 eV for 29 (18%), by 1.12 eV at most, and only a higher one for 25. It found one for 1 of the 2 that had none.", "In 14 random cases with no spin in the narrower cells, VASP's r²SCAN+rVV10 gave the saddles' heights over their two ends within 0.008 eV of this program's on average (1.0% of their mean size), and 0.04 eV at worst."], "outcome": "The top is a saddle that was converged on DFT's forces, with a negative curvature along its mode. DFT relaxations from its two sides gave the structures before and after it. Those could stop at 0.05 eV/Å, so either may be a shelf and no true minimum. It's the highest point of a path of several stages, not all of which DFT followed. The saddle's mode hardly changes the reacting Ru–C distance, so it's mainly another motion, such as a turn, a slide or an approach to the slab.", "top_above_the_reactants_eV": {"covered": {"rev-vdW-DF2": 1.17, "r²SCAN+rVV10": 1.24, "optB88-vdW": 1.19, "RPBE": 1.53, "range": "0.36 eV, 28% of their mean size (0.07 eV without RPBE)"}, "clean": {"r²SCAN+rVV10": 0.99, "optB88-vdW": 0.98, "RPBE": 1.17}}, "top_above_the_free_molecule_eV": {"covered": {"rev-vdW-DF2": -0.03, "r²SCAN+rVV10": -0.27, "optB88-vdW": -0.11, "RPBE": 2.53, "range": "2.80 eV, 381% of their mean size (0.24 eV without RPBE)", "signs": "differ, but only by RPBE's"}, "clean": {"r²SCAN+rVV10": -0.94, "optB88-vdW": -0.52, "RPBE": 1.8}}, "rise_of_the_top_from_the_clean_face_eV": {"r²SCAN+rVV10": 0.67, "optB88-vdW": 0.41, "RPBE": 0.74, "signs": "agree"}, "rates": {"about": "By transition-state theory, at kT/h over the highest in free energy of the top and the two sides, with no tunnelling, diffusion or count of equivalent paths. Where two fragments meet, a constant is per site, and is to be multiplied by both coverages. The adsorbate's atoms vibrate harmonically on a rigid slab, with imaginary modes and those under 50 cm⁻¹ raised to that, which understates the entropy of what is loosely bound. They leave out the layer's own vibrations and the entropy of its arrangements. The products apart have no energy here, so no rise to them is counted.", "°C": [200, 300, 400], "forward": {"rev-vdW-DF2_zero_point_change_to_the_top_eV": -0.12, "rev-vdW-DF2_prefactor_over_the_top_at_300_°C_per_s": "4.7e+12", "log10_rate_constant_per_s": {"rev-vdW-DF2": [1.5, 3.5, 4.9], "r²SCAN+rVV10": [0.7, 2.8, 4.3], "optB88-vdW": [1.3, 3.3, 4.7], "RPBE": [-2.3, 0.3, 2.2], "range": [3.8, 3.2, 2.7], "range_without_RPBE": [0.8, 0.7, 0.6]}}, "from_the_gas": {"about": "Of an ideal gas that is trapped at every collision, and then either leaves or takes this step, on 15 sites a nm². It assumes a free way to where the path begins, which may be a ready hole in the layer, so the real chance may be orders of magnitude lower.", "collisions_per_site_and_s_at_10_Pa": [4700.0, 4300.0, 4000.0], "log10_chance_per_collision_if_the_way_in_is_free": {"rev-vdW-DF2": [-3.6, -3.8, -3.9], "r²SCAN+rVV10": [-1.1, -1.7, -2.2], "optB88-vdW": [-2.8, -3.1, -3.4], "RPBE": [-30.9, -26.4, -23.1], "range": [29.8, 24.7, 20.9], "range_without_RPBE": [2.5, 2.1, 1.7]}}}, "in_rev-vdW-DF2": {"apart": {"Ru(EtCp)(dmpd)*": "C to 1 Ru (×2); C to 2 Ru"}, "along_the_path": {"before": {"eV_against_the_top_on_the_structures_mesh": -0.12, "parting_Ru1–C32_Å": 2.23, "bonded": "C to 1 Ru (×5)"}, "top": {"eV_against_the_top_on_the_structures_mesh": 0.0, "parting_Ru1–C32_Å": 2.14, "bonded": "C to 1 Ru (×5)"}, "after": {"eV_against_the_top_on_the_structures_mesh": -2.06, "parting_Ru1–C32_Å": 3.33, "bonded": "Ru to 3 Ru; C to 1 Ru (×5)"}}, "at_the_top": {"bonds_to_the_slab_Å": {"C27–Ru(s)": [2.28], "C28–Ru(s)": [2.16], "C30–Ru(s)": [2.36], "C32–Ru(s)": [2.15], "C34–Ru(s)": [2.19]}, "own_bonds_Å": {"Ru1–C2": 2.11, "Ru1–C5": 2.17, "C2–C5": 1.44, "C5–C6": 1.51, "Ru1–C10": 2.19, "C5–C10": 1.43, "Ru1–C12": 2.12, "C10–C12": 1.44, "Ru1–C13": 2.12, "C12–C13": 1.44, "C12–C16": 1.51, "C20–C24": 1.52, "C24–C27": 1.51, "C27–C28": 1.48, "C28–C30": 1.46, "Ru1–C32": 2.14, "C30–C32": 1.46, "Ru1–H33": 1.9, "C32–H33": 1.17, "Ru1–C34": 2.43, "C27–C34": 1.45, "C32–C34": 1.49}, "bader_charge_e": -0.31, "bader_charges_e": {"Ru1": 0.6, "C2": -0.11, "C5": -0.06, "C6": 0.02, "C10": -0.11, "C12": -0.07, "C13": -0.1, "C16": 0.03, "C20": 0.02, "C24": 0.07, "C27": -0.09, "C28": -0.12, "C30": -0.13, "C32": -0.32, "C34": -0.21}, "work_function_eV": {"the_layer_alone": 4.08, "with_it": 3.32}, "wavenumbers_cm-1": "49i 32 41 44 58 73 82 104 131 134 146 154 165 186 194 223 232 259 288 293 312 370 405 413 419 424 440 446 498 515 529 557 582 603 640 654 723 745 764 769 795 797 840 847 864 889 902 925 958 959 967 971 981 987 1008 1013 1032 1035 1040 1043 1109 1149 1171 1225 1241 1246 1261 1262 1317 1335 1343 1348 1350 1357 1365 1393 1406 1410 1425 1426 1431 1437 1441 1458 1467 2277 2790 2807 2854 2906 2908 2926 2933 2954 2956 2986 2994 2996 2997 3018 3038 3040 3048 3069 3088", "to_the_nearest_spectators_Å": ["H31–H(l) 1.94", "H23–H(l) 2.11"], "structure_Å": "Ru1 0.00 0.00 3.67; C2 0.37 -2.07 3.48; H3 1.39 -2.35 3.74; H4 0.03 -2.51 2.53; C5 -0.65 -1.90 4.48; C6 -2.02 -2.51 4.27; H7 -2.01 -3.56 4.62; H8 -2.27 -2.53 3.20; H9 -2.81 -1.97 4.81; C10 -0.45 -1.00 5.56; H11 -1.32 -0.80 6.19; C12 0.65 -0.06 5.69; C13 1.78 -0.11 4.81; H14 2.34 -1.03 4.63; H15 2.42 0.78 4.83; C16 0.48 1.08 6.65; H17 0.96 0.84 7.61; H18 -0.58 1.31 6.84; H19 0.97 1.99 6.26; C20 -4.30 1.80 3.17; H21 -3.93 0.80 3.45; H22 -5.05 2.11 3.92; H23 -4.82 1.70 2.19; C24 -3.19 2.82 3.06; H25 -3.59 3.80 2.74; H26 -2.75 3.00 4.07; C27 -2.03 2.48 2.16; C28 -0.95 3.50 2.03; H29 -1.03 4.42 2.61; C30 0.33 2.80 1.95; H31 1.25 3.25 2.31; C32 0.07 1.36 2.02; H33 0.89 0.54 2.08; C34 -1.41 1.17 2.06; H35 -1.87 0.23 2.46; Ru(s) -2.22 1.59 0.07; Ru(s) -0.86 3.95 -0.08; Ru(s) 0.54 1.59 -0.06; H(l) 2.88 4.16 2.84; H(l) -6.38 0.32 2.58"}}, "notes": ["On the clean face, the saddle's mode hardly changes the reacting Ru–C distance, so it's mainly another motion, such as a turn, a slide or an approach to the slab.", "In RPBE the reactant lies above the free molecule at this structure, so barriers and rates from that state mean little there."], "doubts": ["The barrier to getting through the layer from the gas has no estimate here, and may be what limits this step."], "run_times": ["a search for a fragment's layers with the learned potential PET-MAD (244 atoms): 4,527 s on 16 vCPUs (AMD EPYC).", "anneals by molecular dynamics, and relaxations with a learned potential, and not DFT (132 atoms): 118 s on one shared H100.", "relaxations with a learned potential, and not DFT (132 atoms): 2 s on one shared H100.", "rev-vdW-DF2 relaxation of a slab in our DFT code, 4 runs (132 atoms): 571 to 856 s each on 16 vCPUs (AMD EPYC).", "rev-vdW-DF2 single point on a slab in our DFT code, with a search for lower electronic states, 2 runs (132 atoms): 63 to 783 s each on 16 vCPUs (AMD EPYC).", "a search for a fragment's poses with the learned potential PET-MAD (135 atoms): 786 s on 16 vCPUs (AMD EPYC).", "a search for a step's saddles with the learned potential PET-MAD, 2 runs (135 to 167 atoms): 3,737 to 6,627 s each on 16 vCPUs (AMD EPYC, Intel Xeon).", "a search for a fragment's poses among spectators with the learned potential PET-MAD (167 atoms): 872 s on 16 vCPUs (Intel Xeon).", "rev-vdW-DF2 search for a saddle and its ends in our DFT code, with the learned potential PET-MAD choosing the steps (167 atoms): 15,803 s on 16 vCPUs (AMD EPYC).", "r²SCAN+rVV10 single point on a slab in our DFT code, with a search for lower electronic states, 2 runs (132 to 167 atoms): 511 to 527 s each on 16 vCPUs (AMD EPYC).", "optB88-vdW single point on a slab in our DFT code, with a search for lower electronic states, 2 runs (132 to 167 atoms): 120 to 489 s each on 16 vCPUs (AMD EPYC, Intel Xeon).", "RPBE single point on a slab in our DFT code, with a search for lower electronic states, 2 runs (132 to 167 atoms): 108 to 112 s each on 16 vCPUs (AMD EPYC).", "a run of our DFT code that needed more memory (167 atoms): 433 s on 16 vCPUs (AMD EPYC).", "rev-vdW-DF2 single point on a slab in our DFT code, with a search for lower electronic states (167 atoms): 518 s on 32 vCPUs (Intel Xeon).", "rev-vdW-DF2 force constants of an adsorbate by finite differences in our DFT code, 6 runs (167 atoms): 1,267 to 6,516 s each on 16 vCPUs (AMD EPYC, Intel Xeon)."]}